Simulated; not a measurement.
{"reaction": "RuCp(SiH3)(CO)2 → RuCp(SiH3)(CO) + CO", "what": "Loss of CO from dicarbonyl(cyclopentadienyl)(silyl)ruthenium as a neutral molecule, in the gas", "ligands": {"Cp": "cyclopentadienyl", "SiH3": "silyl", "CO": "carbonyl"}, "about": "Each species is calculated as one uncharged molecule in vacuum, in its lowest form found, whatever its form in a real solid, liquid or vapour. Molecules are chosen to fill series, and some have never been made.", "series": ["Loss of CO from RuCp(CO)2Z as a neutral molecule, in the gas"], "method": {"program": "The DFT code, in Gaussian basis sets, with all electrons and scalar relativity (X2C).", "structures": "Shapes, conformers and spins were searched with the learned potential OrbMol-v2. The lowest few of each spin were then relaxed in PBE0-D3(BJ), which also gave the harmonic vibrations. That used x2c-TZVPPall on C and H, and the energies' basis on other atoms.", "energies": "Single points on those structures, each with a search for lower electronic states, in x2c-TZVPPall (quadruple zeta from K on) with added diffuse functions, and with no counterpoise correction. Open shells are unrestricted, and so is a singlet where that lowers it. Each species has the spin that is lowest in ωB97M-V, which is the main method. ωB97M(2) is a double hybrid. Its second-order term can fail badly for a partly filled d shell, above all in the first row.", "CCSD(T)": "On restricted Hartree–Fock orbitals, in x2c-TZVPPall, plus MP2's change on going to x2c-QZVPPall with added diffuse functions. Hf to Hg instead have cc-pwCVTZ-PP and cc-pwCVQZ-PP, with core potentials. The valence is correlated, with any shells just under it, and the rest is frozen. It isn't extrapolated to a complete basis.", "thermal_terms": "An ideal gas at 1 bar, of rigid rotors with PBE0-D3(BJ)'s unscaled harmonic vibrations. The entropy of modes under about 100 cm⁻¹ is damped by Grimme's formula. Only one conformer counts, so entropies and free energies of floppy molecules are rough. All the methods share these terms, and the spin–orbit shift.", "charges_and_bond_orders": "Intrinsic charges and spin populations come from the DFT code's own form of intrinsic atomic orbitals, and bond orders are Wiberg–Mayer indices in similar orbitals.", "spin_orbit_coupling": "Its shift is that of self-consistent two-component PBE0, in a triple-zeta basis with spin–orbit core potentials on heavy atoms. A light degenerate radical has its first-order lowering instead, and a free F, Cl or Br atom has its hydride's shift plus that lowering (an atom's from the DFT code's built-in PBE atom)."}, "check_against_measurements": "On 25 measured binding enthalpies of neutral ligands (mostly CO on transition metals, and amines and ethers on group 13), ωB97M-V is off by a mean of 13 kJ/mol (12%), and misses the marks that were set beforehand. Its changes between like molecules are 52% off, and 23 of the 27 clear ones have the right sign. The other methods' mean errors are PBE0-D3(BJ) 14% (a miss), r²SCAN-D4 17% (a miss), ωB97M(2) 27% (a miss), CCSD(T) 9.9% on 18. CCSD(T)'s leaves out 2 cases with a free Cu atom or opposed spins, withheld by a rule made after this check showed that such values can be far off.", "check_of_the_search": "Of 139 random reactions that were searched again, with 2.5 times the effort and other random starts, 0 of 263 species and 2 of 32 saddles came out over 4 kJ/mol lower. The largest fall in a barrier was 41 kJ/mol (13%). The reaction enthalpies moved by a mean of 0.1 kJ/mol (0.04%). That leaves out 1 whose repeat hadn't ended.", "products_less_reactants": {"enthalpy_at_298_K_kJ_per_mol": {"ωB97M-V": 175.4, "PBE0-D3(BJ)": 204.0, "r²SCAN-D4": 212.1, "ωB97M(2)": 182.2, "CCSD(T)": 178.9}, "agreement": "The 5 values agree on its sign. They span 37 kJ/mol, or 21% of ωB97M-V's.", "its_parts_kJ_per_mol": {"ωB97M-V electronic energy": 187.1, "spin–orbit shift": -0.1, "PBE0-D3(BJ) zero-point energy": -14.2, "heating to 298 K": 2.6}, "PBE0-D3(BJ)_entropy_at_298_K_J_per_mol_K": 158, "ωB97M-V_Gibbs_energy_at_1_bar_kJ_per_mol": {"298 K": 128, "500 K": 95, "700 K": 62}, "D3(BJ)_dispersion's_part_of_PBE0's_value_kJ_per_mol": 10.6}, "the_broken_bond_in_PBE0-D3(BJ)": {"ligand": "CO", "distances_Å": {"Ru–C": 1.859}, "bond_order": 1.06, "relaxed_force_constant_N_per_m": 354, "ligand's_intrinsic_charge_e": -0.07, "ligand's_Bader_charge_e": -0.19, "electronic_energy_to_part_the_unrelaxed_fragments_kJ_per_mol": 288, "their_relaxation_afterwards_kJ_per_mol": {"the rest": -71, "the ligand": -2}}, "ceilings_on_the_rate": {"method": "A rough ceiling, as no path was searched: the equilibrium constant, times the rate at which the two products would rejoin if every collision of hard spheres 5 Å across did so, and at most kT/h. A barrier to rejoining, a change of spin or the need to line up makes the real rate lower, perhaps by powers of ten. It's the forward rate alone, in the high-pressure limit, so a small molecule at a reactor's pressure can be far slower, and a surface far faster. The rates aren't checked against measurements, and an error of 10 kJ/mol changes one 8-fold at 300 °C. The methods share their entropies, whose error can be tenfold too, and isn't in the spread.", "200 °C": {"log10_of_the_rate_per_s": {"ωB97M-V": -1.1, "PBE0-D3(BJ)": -4.2, "r²SCAN-D4": -5.1, "ωB97M(2)": -1.8, "CCSD(T)": -1.5}, "spread_across_methods_in_powers_of_ten": 4.0, "in_ωB97M-V": {"set_by": "the products' parting", "ΔH_kJ_per_mol": 175, "log10_of_the_prefactor_of_exp(−ΔH/RT)_per_s": 18.2}}, "300 °C": {"log10_of_the_rate_per_s": {"ωB97M-V": 2.3, "PBE0-D3(BJ)": -0.3, "r²SCAN-D4": -1.0, "ωB97M(2)": 1.7, "CCSD(T)": 2.0}, "spread_across_methods_in_powers_of_ten": 3.3, "in_ωB97M-V": {"set_by": "the products' parting", "ΔH_kJ_per_mol": 174, "log10_of_the_prefactor_of_exp(−ΔH/RT)_per_s": 18.2}}, "400 °C": {"log10_of_the_rate_per_s": {"ωB97M-V": 4.7, "PBE0-D3(BJ)": 2.5, "r²SCAN-D4": 1.8, "ωB97M(2)": 4.2, "CCSD(T)": 4.4}, "spread_across_methods_in_powers_of_ten": 2.8, "in_ωB97M-V": {"set_by": "the products' parting", "ΔH_kJ_per_mol": 174, "log10_of_the_prefactor_of_exp(−ΔH/RT)_per_s": 18.2}}}, "species": [{"species": "RuCp(SiH3)(CO)2", "name": "dicarbonyl(cyclopentadienyl)(silyl)ruthenium", "formula": "C7H8O2RuSi", "spin": "singlet", "spins_tried": ["singlet", "triplet", "quintet"], "starts_relaxed": {"by the learned potential": 38, "by DFT, until clearly higher": 4}, "in_PBE0-D3(BJ)": {"bonds_to_the_centre": [{"ligand": "Cp", "count": 1, "binds": "by 5 of its 5 possible donor atoms", "distances_Å": {"Ru–C": [2.248, 2.253, 2.253, 2.268, 2.275]}, "sum_of_those_bonds'_orders": 1.11, "ligand's_intrinsic_charge_e": -0.26}, {"ligand": "SiH3", "count": 1, "distances_Å": {"Ru–Si": 2.386}, "bond_order": 0.69, "relaxed_force_constant_N_per_m": 170, "ligand's_intrinsic_charge_e": -0.1}, {"ligand": "CO", "count": 2, "distances_Å": {"Ru–C": 1.859}, "bond_order": 1.06, "relaxed_force_constant_N_per_m": 354, "ligand's_intrinsic_charge_e": -0.07}], "angles_degrees": {"C–Ru–C": [90], "C–Ru–Cp": [131], "C–Ru–Si": [85], "Cp–Ru–Si": [118]}, "centre's_charge_e": {"intrinsic": 0.5, "Bader": 0.33}, "dipole_moment_D": 4.2, "highest_filled_level_eV": -6.84, "orbital_gap_eV": 5.96, "zero_point_energy_kJ_per_mol": 335.8, "entropy_at_298_K_J_per_mol_K": 450, "strongest_harmonic_infrared_bands_[cm⁻¹,km/mol]": [[908, 347], [2073, 866], [2120, 692], [2166, 231], [2191, 204]], "atoms_Å": "Ru 0.000 0.000 0.000; C 0.300 -1.827 1.283; C 1.522 -1.534 0.621; C 1.974 -0.263 1.085; C 1.033 0.229 2.014; C -0.014 -0.736 2.130; H -0.286 -2.725 1.165; H 2.028 -2.173 -0.084; H 2.877 0.237 0.774; H 1.092 1.166 2.544; H -0.878 -0.660 2.769; Si -1.532 -1.330 -1.257; H -2.159 -0.645 -2.423; H -0.857 -2.547 -1.800; H -2.657 -1.828 -0.411; C 0.561 0.628 -1.657; O 0.924 1.008 -2.673; C -1.358 1.270 0.013; O -2.197 2.047 0.043"}}, {"species": "RuCp(SiH3)(CO)", "name": "carbonyl(cyclopentadienyl)(silyl)ruthenium", "formula": "C6H8ORuSi", "spin": "singlet", "spins_tried": ["singlet", "triplet", "quintet"], "starts_relaxed": {"by the learned potential": 54, "by DFT, until clearly higher": 5}, "in_PBE0-D3(BJ)": {"bonds_to_the_centre": [{"ligand": "Cp", "count": 1, "binds": "by 5 of its 5 possible donor atoms", "distances_Å": {"Ru–C": [2.226, 2.234, 2.234, 2.242, 2.255]}, "sum_of_those_bonds'_orders": 1.26, "ligand's_intrinsic_charge_e": -0.26}, {"ligand": "SiH3", "count": 1, "distances_Å": {"Ru–Si": 2.205}, "bond_order": 0.98, "relaxed_force_constant_N_per_m": 251, "ligand's_intrinsic_charge_e": -0.01}, {"ligand": "CO", "count": 1, "distances_Å": {"Ru–C": 1.854}, "bond_order": 1.13, "relaxed_force_constant_N_per_m": 346, "ligand's_intrinsic_charge_e": -0.12}], "angles_degrees": {"C–Ru–Cp": [130], "C–Ru–Si": [88], "Cp–Ru–Si": [139]}, "centre's_charge_e": {"intrinsic": 0.39, "Bader": 0.13}, "dipole_moment_D": 2.67, "highest_filled_level_eV": -6.37, "orbital_gap_eV": 4.4, "zero_point_energy_kJ_per_mol": 308.2, "entropy_at_298_K_J_per_mol_K": 411, "strongest_harmonic_infrared_bands_[cm⁻¹,km/mol]": [[1008, 178], [1800, 130], [2068, 900], [2132, 141], [2170, 184]], "atoms_Å": "Ru 0.000 0.000 0.000; C 0.974 0.451 1.959; C 1.130 1.572 1.098; C -0.170 2.093 0.822; C -1.118 1.274 1.468; C -0.410 0.255 2.181; H 1.773 -0.151 2.362; H 2.066 1.981 0.753; H -0.389 2.946 0.200; H -2.188 1.402 1.440; H -0.854 -0.512 2.795; Si 0.186 -2.147 -0.470; H -1.278 -1.009 -0.446; H 0.124 -2.791 -1.815; H 0.037 -3.297 0.480; C 0.296 0.364 -1.793; O 0.477 0.639 -2.893"}}, {"species": "CO", "name": "carbon monoxide", "formula": "CO", "smiles": "[C-]#[O+]", "spin": "singlet"}], "run_times": ["search over shapes, conformers and spins, with the learned potential OrbMol-v2, 3 runs (2 to 19 atoms): 11 to 126 s each on 4 vCPUs (Intel Xeon).", "PBE0-D3(BJ) relaxations and vibrations, in the DFT code, 2 runs (17 to 19 atoms): 703 to 747 s each on 8 vCPUs (AMD EPYC).", "single points in four functionals, with PBE0's charges and bond orders, in the DFT code, 2 runs (17 to 19 atoms): 196 to 413 s each on 8 vCPUs (AMD EPYC).", "PBE0-D3(BJ) relaxations and vibrations, in the DFT code (2 atoms): 6 s on 4 vCPUs (AMD EPYC).", "single points in four functionals, with PBE0's charges and bond orders, in the DFT code (2 atoms): 9 s on 4 vCPUs (AMD EPYC).", "PBE0 single points without and with spin–orbit coupling, in the DFT code, 2 runs (17 to 19 atoms): 19 to 31 s each on 8 vCPUs (AMD EPYC).", "CCSD(T) in a triple-zeta basis, and MP2 in a quadruple-zeta one, in the DFT code (19 atoms): 30 s on one H200.", "CCSD(T) in a triple-zeta basis, and MP2 in a quadruple-zeta one, in the DFT code (17 atoms): 683 s on 16 vCPUs (AMD EPYC).", "PBE0 single points without and with spin–orbit coupling, in the DFT code (2 atoms): 3 s on 4 vCPUs (AMD EPYC).", "CCSD(T) in a triple-zeta basis, and MP2 in a quadruple-zeta one, in the DFT code (2 atoms): 3 s on 4 vCPUs (AMD EPYC).", "PBE0-D3(BJ) single points of the two unrelaxed fragments, in the DFT code (17 atoms): 57 s on 8 vCPUs (AMD EPYC)."]}